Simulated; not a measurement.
{"formula": "Gd2Cu2In", "space_group": "P4/mbm", "property": "Mössbauer parameters", "of": {"nucleus": "155Gd"}, "method": {"name": "r²SCAN", "program": "dft", "known_error": "In our tests its isomer shifts missed 17 measured ones by 0.02 mm/s on average, of a range of 0.7."}, "notes": ["The parameters are for atoms at rest. Velocities are for the γ ray of 86.5 keV. The coupling is eQVzz, for the ground level's tabulated quadrupole moment Q of +1270 mb (Stone, IAEA, INDC(NDS)-0833, 2021).", "The isomer shift is against a source in SmPd₃, from the density at the nucleus by a straight line that is fitted to the measured shifts of 17 sites. Thirteen of those sites are in closely related silicides, and none is in an oxide. In our tests on three metals, Vzz was 0.4 to 1.6 times the measured one.", "Spin–orbit coupling is left out, which can move the gradients at and beside Gd and In. In our tests it moved some heavy elements' by next to nothing, and Bi's in Bi₂Se₃ by over half.", "The gradients are those of the magnetic state, whose order, uneven filling of the orbitals or slight distortion can give a site a gradient or an asymmetry that the structure's symmetry forbids.", "The remaining notes are on the crystal's structure and ground state.", "r²SCAN can choose the wrong magnetic order in a metal."], "structure": {"cell": {"a": 7.494, "c": 3.845}, "sites": [["Gd", "4g", 0.1738, 0.6738, 0], ["Cu", "4h", 0.3809, 0.8809, 0.5], ["In", "2b", 0, 0, 0.5]], "relaxed_in": "r²SCAN", "starting_structure": "a calculated one from the Open Quantum Materials Database"}, "values": {"sites": {"Gd": {"isomer_shift_mm_per_s": 0.3, "quadrupole_coupling_mm_per_s": 2.49, "Vzz_1e21_V_per_m2": 5.67, "asymmetry": 0.75, "Vzz_axis": "at right angles to c"}}}, "ground_state": {"method": "r²SCAN", "program": "dft", "energy_above_hull_meV_per_atom": 0, "magnetic_order": "ferromagnetic"}, "notes_on_the_results": {"notes": ["No hyperfine field is given, since in our tests at Eu and Gd its contact part was 3 to 8 times the whole measured field."]}, "run_times": {"this_property": ["r²SCAN single point with electric field gradients, 2 runs (10 atoms, spin-polarised): 76 s (882 k-points) and 1.7 min (1,792 k-points) on 16 vCPUs (AMD EPYC)."]}}